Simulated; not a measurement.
{"formula": "C10H12O4", "space_group": "P-1", "property": "spin–orbit splittings at the band edges", "method": {"name": "r²SCAN with spin–orbit coupling", "program": "dft", "known_error": "In our tests on 11 semiconductors with no atom heavier than tellurium, r²SCAN's split-off energies were typically 5% under the measured ones (in Carrier and Wei, arXiv:cond-mat/0403409), while its gaps are usually too narrow, and its spin splittings have had only one test against measurement (Sakano et al., arXiv:1205.3005)."}, "notes": ["The bands, and so the gap, were made self-consistent with spin–orbit coupling, with no atom moved.", "The crystal has an inversion, which with time reversal keeps every level twofold, so no band's spins are split.", "Coordinates of k are in the reciprocal axes of the conventional cell."], "caution": "The crystal's structure or ground state is in some doubt; see the notes after the results.", "structure": {"cell": {"a": 5.848, "b": 7.281, "c": 11.222, "alpha": 93.4, "beta": 91.65, "gamma": 105.1}, "sites": [["C", "2i", -0.0096, 0.1903, 0.4379], ["C", "2i", 0.0518, 0.757, 0.9811], ["C", "2i", 0.081, 0.7447, 0.4468], ["C", "2i", 0.1466, 0.7009, 0.8696], ["C", "2i", 0.2168, 0.2508, 0.4059], ["C", "2i", 0.2901, 0.2858, 0.9071], ["C", "2i", 0.3038, 0.1961, 0.2955], ["C", "2i", 0.3733, 0.7789, 0.8426], ["C", "2i", 0.4012, 0.7492, 0.3246], ["C", "2i", 0.4687, 0.7282, 0.7335], ["H", "2i", 0.0285, 0.5938, 0.809], ["H", "2i", 0.1452, 0.9052, 0.6208], ["H", "2i", 0.1956, 0.3103, 0.827], ["H", "2i", 0.1839, 0.092, 0.2333], ["H", "2i", 0.2914, 0.1363, 0.9064], ["H", "2i", 0.3427, 0.3491, 0.4685], ["H", "2i", 0.3309, 0.813, 0.2512], ["H", "2i", 0.348, 0.5945, 0.3085], ["H", "2i", 0.3507, 0.6225, 0.6715], ["H", "2i", 0.4702, 0.3775, 0.9144], ["H", "2i", 0.4067, 0.201, 0.6659], ["H", "2i", 0.4892, 0.8853, 0.9048], ["O", "2i", 0.0529, 0.3519, 0.6321], ["O", "2i", 0.1616, 0.8726, 0.0593], ["O", "2i", 0.178, 0.3358, 0.0123], ["O", "2i", 0.3162, 0.8047, 0.4365]], "relaxed_in": "r²SCAN+rVV10", "starting_structure": "a measured one from the Crystallography Open Database"}, "values": {"r²SCAN_gap_without_the_coupling_eV": 1.88, "r²SCAN_gap_with_the_coupling_eV": 1.88, "valence_top_at": "zone-boundary point k = (0.5, −0.5, 0)", "conduction_bottom_at": "zone-boundary point k = (0.5, −0.5, 0)", "valence_spin_splitting_meV": 0, "valence_spin_splitting_coefficient_α_eV_Å": 0, "conduction_spin_splitting_meV": 0, "conduction_spin_splitting_coefficient_α_eV_Å": 0}, "ground_state": {"method": "r²SCAN+rVV10", "program": "dft", "energy_above_hull_meV_per_atom": 228, "magnetic_order": "none"}, "notes_on_the_results": {"notes": ["Without the coupling, neither edge is a threefold level that lies clear of the other bands, so no split-off energy is given.", "The remaining notes are on the crystal's structure and ground state.", "Its volume ends 8% smaller than in the measured structure from which it began. The calculation leaves out thermal and zero-point expansion.", "Another structure of this formula, in space group P2_1/c, made of separate C₅H₆O₂ molecules, lies 18 meV per atom below the crystal.", "In our tests on crystals of molecules, so narrow a gap in r²SCAN+rVV10 was typically 25 to 40% narrower than HSE06's, which may itself be too narrow."]}, "run_times": {"this_property": ["r²SCAN single point, 2 runs (52 atoms): 7 s (24 k-points) and 15 s (100 k-points) on 16 vCPUs (AMD EPYC).", "r²SCAN single point with band energies, 2 runs (52 atoms, 24 k-points): 8 s (bands at 7 k-points) and 19 s (bands at 111 k-points) on 16 vCPUs.", "r²SCAN+SOC single point with band energies (52 atoms, 24 k-points, with a search for the band edges over many further k-points): 16 s on 16 vCPUs (AMD EPYC).", "Together these used 17 vCPU-minutes."]}}